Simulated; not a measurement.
{"material": "amorphous Si₀.₉Al₀.₁O₁.₉₅ on 4H-SiC", "family": "amorphous insulators on GaN and silicon carbide", "design": {"channel": "4H-SiC", "host": "Si", "guest": "Al", "share": 0.1, "nitrogen": 0}, "what": "one cell of amorphous Si₀.₉Al₀.₁O₁.₉₅", "formula": "Al4O78Si36", "method": "Quenched from the melt with the learned potential PET-MAD, which also gave the vibrations, and relaxed with its cell in r²SCAN (our DFT code). The gap with vibrations is from one snapshot, so its difference from the gap at rest is noisy. A gap is at Γ. It passes over one filled level for every 20 anions, and up to as many empty ones that are spread over fewer than ten atoms. The optical permittivity is from r²SCAN in VASP.", "check_against_measurements": {"summary": "Barriers for holes were compared with 18 photoemission values from three groups, mostly of simple oxides on GaN. A change of insulator within one group's values was 0.63 eV off, against 1.03 eV for predicting no change, but among the metal oxides alone it was hardly better than predicting no change. Barriers for electrons failed the same check (1.6 eV off, no better than no change), and oxynitrides, the interface's own dipole and the other properties are unchecked.", "properties": {"barrier for holes": {"bar": "missed, with an error in a change of 0.63 eV, where 0.5 was allowed and predicting no change gives 1.03", "least_change_taken_as_resolved": "0.65 eV"}}, "failed": {"barrier for electrons": "an error in a change of 1.63 eV, against a bar of 0.50 and 1.60 for predicting no change"}}, "known_limit": "Against 12 measured cases on GaN and SiC, ten of this method's conduction edges were within about 0.8 eV, as often high as low. MgO's was about 3 eV too low, and that of an oxide of Al and Ti 1.5 eV too high. So a change in the barrier for electrons between insulators was no better than predicting none.", "caveats": ["By our own rule, a cell is partly crystallised if its cations' strongest Bragg peak is over half a perfect crystal's. Glassy ones have 0.15 to 0.4 of it, and some lie between.", "The hybrid's gaps of these glasses can miss those of real films by about 2 eV either way. Silica's is 9.9 eV against a measured 8.9 (Afanas'ev and Stesmans, 2000), and MgO's barriers on GaN are 2.3 eV for holes and 0.1 for electrons, against a measured 1.2 and 2.8 (Supardan and colleagues, 2019)."], "quench_ps": 13.8, "partly_crystallised": false, "density_g_cm3": 2.116, "optical_permittivity_zz": 2.08, "gap_ev": {"r2scan": 5.355, "hse06": 6.447, "dielectric_dependent_pbe0": 9.572, "dielectric_dependent_pbe0_with_vibrations": 9.475}, "cations": {"Al": {"anions_around": 3.5, "median_bond_angstrom": 1.725}, "Si": {"anions_around": 3.972, "median_bond_angstrom": 1.619}}, "largest_force_left_ev_angstrom": 0.051, "structure_from_learned_potential": {"lattice_angstrom": [[12.281, 0.0, 0.0], [0.0, 12.281, 0.0], [0.0, 0.0, 12.281]], "sites_fractional": [["O", 0.9304, 0.9531, 0.5309], ["Si", 0.9283, 0.9081, 0.4084], ["Si", 0.7917, 0.7464, 0.7434], ["Al", 0.4283, 0.8326, 0.6246], ["O", 0.0351, 0.7701, 0.8725], ["O", 0.9192, 0.7755, 0.3971], ["O", 0.773, 0.2543, 0.9686], ["O", 0.3494, 0.0404, 0.9688], ["O", 0.9998, 0.5693, 0.9474], ["Si", 0.7286, 0.7573, 0.9726], ["O", 0.043, 0.5895, 0.6169], ["Si", 0.8167, 0.4552, 0.415], ["O", 0.6566, 0.269, 0.7901], ["O", 0.3886, 0.0927, 0.1687], ["Si", 0.0091, 0.1032, 0.7953], ["Si", 0.3637, 0.8199, 0.2313], ["O", 0.8176, 0.9598, 0.3586], ["Si", 0.9481, 0.6758, 0.9007], ["O", 0.8702, 0.7373, 0.006], ["Si", 0.1525, 0.5616, 0.6877], ["O", 0.1464, 0.1027, 0.4559], ["O", 0.8668, 0.6537, 0.8023], ["O", 0.8763, 0.4894, 0.5285], ["O", 0.3815, 0.8301, 0.8997], ["O", 0.0322, 0.9578, 0.3443], ["O", 0.7011, 0.4057, 0.4534], ["Si", 0.17, 0.3777, 0.4282], ["O", 0.0754, 0.4086, 0.5155], ["Si", 0.4805, 0.5521, 0.3787], ["O", 0.4539, 0.322, 0.8112], ["O", 0.2998, 0.7022, 0.2376], ["O", 0.5927, 0.5289, 0.5965], ["Si", 0.3467, 0.7577, 0.0074], ["O", 0.6934, 0.9983, 0.1918], ["O", 0.0549, 0.8274, 0.0702], ["O", 0.768, 0.0463, 0.9948], ["O", 0.5911, 0.623, 0.3812], ["O", 0.9681, 0.3233, 0.1622], ["Si", 0.5883, 0.6302, 0.6791], ["Si", 0.8506, 0.146, 0.9618], ["O", 0.3627, 0.8491, 0.1019], ["O", 0.8746, 0.8857, 0.1654], ["O", 0.0764, 0.8275, 0.6122], ["Si", 0.3497, 0.5945, 0.1742], ["Si", 0.2496, 0.41, 0.0543], ["O", 0.4475, 0.5488, 0.2504], ["Al", 0.0391, 0.2766, 0.0485], ["Si", 0.5404, 0.2658, 0.7253], ["Si", 0.1897, 0.7635, 0.6136], ["O", 0.7308, 0.8007, 0.8487], ["O", 0.3934, 0.615, 0.4566], ["O", 0.1074, 0.339, 0.3211], ["O", 0.2032, 0.6904, 0.5026], ["Si", 0.316, 0.9486, 0.8827], ["O", 0.5509, 0.0226, 0.037], ["O", 0.1814, 0.3017, 0.0764], ["Si", 0.9845, 0.2995, 0.2868], ["Si", 0.2665, 0.156, 0.4768], ["O", 0.2677, 0.4948, 0.1562], ["O", 0.3736, 0.3936, 0.0057], ["O", 0.1097, 0.4805, 0.7785], ["O", 0.2522, 0.2872, 0.477], ["Si", 0.7045, 0.3351, 0.8937], ["Si", 0.2726, 0.5783, 0.493], ["O", 0.3454, 0.9972, 0.7655], ["Si", 0.4653, 0.328, 0.9434], ["Si", 0.4395, 0.0925, 0.047], ["O", 0.7556, 0.4523, 0.8726], ["O", 0.017, 0.5868, 0.4003], ["O", 0.2194, 0.7269, 0.9872], ["O", 0.8851, 0.1229, 0.8337], ["O", 0.5877, 0.392, 0.9569], ["O", 0.7059, 0.6929, 0.6633], ["O", 0.3118, 0.9244, 0.2904], ["O", 0.8705, 0.8327, 0.6884], ["Si", 0.5904, 0.4198, 0.5247], ["Si", 0.1265, 0.8146, 0.9578], ["O", 0.9623, 0.1541, 0.0266], ["O", 0.9505, 0.6862, 0.2084], ["O", 0.4759, 0.2111, 0.002], ["O", 0.1922, 0.6838, 0.7216], ["O", 0.3225, 0.1164, 0.5884], ["Si", 0.772, 0.9096, 0.2477], ["O", 0.1863, 0.92, 0.9054], ["Si", 0.0032, 0.5186, 0.5153], ["Al", 0.6444, 0.534, 0.9075], ["O", 0.4974, 0.4323, 0.4308], ["Si", 0.0758, 0.4659, 0.9054], ["O", 0.4794, 0.9598, 0.6072], ["Si", 0.9233, 0.656, 0.3371], ["O", 0.1108, 0.17, 0.8158], ["O", 0.1904, 0.485, 0.9649], ["O", 0.5719, 0.5869, 0.8012], ["O", 0.0132, 0.3583, 0.9347], ["Si", 0.0838, 0.0804, 0.3398], ["O", 0.4858, 0.8045, 0.2742], ["O", 0.2367, 0.4895, 0.4027], ["Si", 0.3069, 0.0555, 0.2658], ["O", 0.4964, 0.7171, 0.6473], ["O", 0.0083, 0.9932, 0.7263], ["O", 0.2918, 0.8421, 0.6166], ["O", 0.4988, 0.1432, 0.7088], ["Si", 0.9427, 0.7846, 0.1219], ["O", 0.6803, 0.8541, 0.0432], ["O", 0.2538, 0.518, 0.6117], ["Al", 0.6, 0.7356, 0.304], ["O", 0.6768, 0.6414, 0.9947], ["O", 0.719, 0.7923, 0.2699], ["Si", 0.973, 0.9001, 0.6422], ["O", 0.8192, 0.5711, 0.3428], ["O", 0.5579, 0.3214, 0.6068], ["O", 0.8878, 0.3616, 0.3553], ["Si", 0.4106, 0.056, 0.665], ["O", 0.3992, 0.6455, 0.057], ["O", 0.988, 0.1683, 0.3178], ["Si", 0.673, 0.9866, 0.0619], ["O", 0.1783, 0.0825, 0.2454], ["O", 0.344, 0.1188, 0.3754]]}, "structure_after_r2scan": {"lattice_angstrom": [[12.366, -0.078, 0.463], [-0.078, 12.002, 0.339], [0.463, 0.339, 12.545]], "sites_fractional": [["O", 0.9132, 0.9499, 0.5254], ["Si", 0.9195, 0.9098, 0.4055], ["Si", 0.8113, 0.7525, 0.7546], ["Al", 0.4409, 0.845, 0.6186], ["O", 0.0432, 0.7749, 0.8801], ["O", 0.9058, 0.7755, 0.3986], ["O", 0.7689, 0.2469, 0.9595], ["O", 0.368, 0.0406, 0.9543], ["O", 0.0072, 0.5684, 0.9604], ["Si", 0.7351, 0.7507, 0.9777], ["O", 0.0302, 0.5803, 0.6183], ["Si", 0.8145, 0.4474, 0.4266], ["O", 0.6428, 0.2569, 0.7978], ["O", 0.3875, 0.0763, 0.1613], ["Si", 0.0213, 0.1123, 0.7808], ["Si", 0.3525, 0.811, 0.2284], ["O", 0.8215, 0.9725, 0.3488], ["Si", 0.9555, 0.6761, 0.911], ["O", 0.872, 0.7324, 0.0152], ["Si", 0.1411, 0.5707, 0.6808], ["O", 0.1489, 0.0901, 0.4577], ["O", 0.878, 0.6547, 0.8179], ["O", 0.8705, 0.473, 0.5367], ["O", 0.3863, 0.8253, 0.9045], ["O", 0.0343, 0.9526, 0.3471], ["O", 0.6951, 0.4004, 0.4631], ["Si", 0.1648, 0.3801, 0.4221], ["O", 0.0715, 0.4014, 0.5167], ["Si", 0.4719, 0.5444, 0.3728], ["O", 0.4464, 0.3268, 0.8284], ["O", 0.2916, 0.6884, 0.246], ["O", 0.6097, 0.555, 0.5853], ["Si", 0.3404, 0.7513, 0.0129], ["O", 0.6932, 0.0015, 0.1854], ["O", 0.053, 0.8278, 0.0722], ["O", 0.7723, 0.0329, 0.9858], ["O", 0.5841, 0.612, 0.3484], ["O", 0.9657, 0.3168, 0.1724], ["Si", 0.608, 0.645, 0.6773], ["Si", 0.8529, 0.1423, 0.9598], ["O", 0.3418, 0.8447, 0.1022], ["O", 0.8696, 0.8854, 0.164], ["O", 0.0938, 0.8637, 0.5878], ["Si", 0.3386, 0.58, 0.1828], ["Si", 0.244, 0.4027, 0.0603], ["O", 0.4271, 0.5222, 0.2569], ["Al", 0.0322, 0.2697, 0.0571], ["Si", 0.5293, 0.2722, 0.7391], ["Si", 0.194, 0.7801, 0.5916], ["O", 0.7461, 0.8072, 0.8575], ["O", 0.39, 0.6212, 0.4455], ["O", 0.1023, 0.3528, 0.3193], ["O", 0.1974, 0.7028, 0.4878], ["Si", 0.3251, 0.9463, 0.8813], ["O", 0.5548, 0.0068, 0.0357], ["O", 0.1727, 0.2913, 0.0817], ["Si", 0.9848, 0.2997, 0.2946], ["Si", 0.2668, 0.1504, 0.4691], ["O", 0.2514, 0.4863, 0.1592], ["O", 0.3731, 0.3859, 0.0238], ["O", 0.1118, 0.4944, 0.7858], ["O", 0.2473, 0.2838, 0.4574], ["Si", 0.6998, 0.3268, 0.8861], ["Si", 0.2656, 0.5881, 0.4828], ["O", 0.3462, 0.9842, 0.7567], ["Si", 0.4657, 0.3274, 0.9547], ["Si", 0.4462, 0.0803, 0.0421], ["O", 0.7545, 0.4446, 0.8497], ["O", 0.0111, 0.5877, 0.4072], ["O", 0.2162, 0.7187, 0.9909], ["O", 0.902, 0.1283, 0.8358], ["O", 0.5883, 0.3913, 0.9553], ["O", 0.7305, 0.704, 0.6745], ["O", 0.3026, 0.912, 0.2944], ["O", 0.9014, 0.8386, 0.7032], ["Si", 0.5884, 0.4365, 0.5344], ["Si", 0.1298, 0.8134, 0.9628], ["O", 0.9503, 0.1516, 0.0339], ["O", 0.9466, 0.6843, 0.2158], ["O", 0.4873, 0.2058, 0.0073], ["O", 0.1734, 0.6991, 0.7009], ["O", 0.3193, 0.1191, 0.5808], ["Si", 0.7706, 0.9189, 0.2497], ["O", 0.1956, 0.9229, 0.9131], ["Si", 0.9959, 0.5108, 0.5206], ["Al", 0.6509, 0.5316, 0.8969], ["O", 0.4933, 0.4368, 0.451], ["Si", 0.0833, 0.4671, 0.9121], ["O", 0.486, 0.9792, 0.5969], ["Si", 0.9189, 0.6554, 0.3451], ["O", 0.1285, 0.1611, 0.8079], ["O", 0.1979, 0.4782, 0.9636], ["O", 0.5808, 0.589, 0.7955], ["O", 0.0186, 0.3548, 0.9417], ["Si", 0.0883, 0.0767, 0.3468], ["O", 0.4784, 0.8008, 0.2498], ["O", 0.2316, 0.4977, 0.3998], ["Si", 0.307, 0.0468, 0.2663], ["O", 0.523, 0.7399, 0.6475], ["O", 0.0079, 0.0303, 0.6868], ["O", 0.3102, 0.8377, 0.591], ["O", 0.4782, 0.1557, 0.7106], ["Si", 0.9383, 0.7827, 0.1252], ["O", 0.682, 0.8386, 0.0559], ["O", 0.2426, 0.5274, 0.6031], ["Al", 0.5902, 0.7406, 0.2906], ["O", 0.6829, 0.6293, 0.988], ["O", 0.709, 0.8055, 0.2906], ["Si", 0.9815, 0.9198, 0.6266], ["O", 0.8159, 0.5687, 0.3575], ["O", 0.5523, 0.3473, 0.6307], ["O", 0.8854, 0.3558, 0.3649], ["Si", 0.4064, 0.0643, 0.6578], ["O", 0.3934, 0.6391, 0.066], ["O", 0.9948, 0.1675, 0.3342], ["Si", 0.6752, 0.9759, 0.0622], ["O", 0.1836, 0.0855, 0.2498], ["O", 0.3462, 0.1096, 0.3689]]}, "run_times": ["r²SCAN and HSE06 on the channel's crystal in our DFT code (8 atoms): 8 s on 16 vCPUs (Intel Xeon).", "melt, quench and vibrations of the glass with PET-MAD, 6 runs (118 atoms): 2,426 to 2,746 s each on 4 vCPUs (AMD EPYC).", "r²SCAN relaxation of the glass in our DFT code, 6 runs (118 atoms): 82 to 181 s each on 16 vCPUs (AMD EPYC, Intel Xeon).", "levels of the glass in our DFT code, once with HSE06 and twice with dielectric-dependent PBE0, 6 runs (118 atoms): 219 to 574 s each on 16 vCPUs (AMD EPYC, Intel Xeon).", "melt and quench of the insulator on the channel with PET-MAD, 10 runs (289 atoms): 1,073 to 1,762 s each on 16 vCPUs (AMD EPYC).", "r²SCAN relaxation of the stack in our DFT code, 10 runs (385 atoms): 147 to 280 s each on 16 vCPUs (AMD EPYC)."]}